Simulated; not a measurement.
{"material": "Hf0.5Zr0.5O2, as a (111) film at -2% biaxial strain", "wanted": "its permittivity, stiffness and piezoelectric constants", "series": ["Hf0.5Zr0.5O2, in a cell of 32 formula units, as a film at -2% strain: the film's plane changes", "Hf0.5Zr0.5O2, in a cell of 32 formula units, as a (111) film: the strain changes", "Fluorite oxides, in a cell of 32 formula units, as a (111) film at -2% strain: the host changes"], "method": "Plane-wave PAW DFT in our DFT code, at 0 K, in a neutral periodic cell of 32 formula units, Hf16Zr16O64, with a smooth cutoff centred at 570 eV (510 in HSE06). Structures were searched with the learned potential PET-MAD, and relaxed on the forces of r²SCAN+rVV10. The cations are in one fixed quasi-random arrangement. The film is a bulk cell with no surfaces, whose plane is held at this strain from the same composition's stress-free polar phase (positive is tensile). It can stretch and shear out of that plane. The other phases are clamped to that plane, each in the lowest of the orientations that fit it best. One that wasn't found may last in an orientation that fits less well. Values in r²SCAN, PBEsol and LDA are each relaxed again in that functional, on its own lattice. Gaps are between the last filled and the first empty level on four k-points that include Γ, after a search for lower electronic states, and HSE06's are on the r²SCAN+rVV10 structures. Optical permittivities and Born charges are by perturbation theory, on k-points that our DFT code refines. The ions' harmonic response, the stiffness and the Berry phases are by finite differences on the k-point (¼, ¼, ¼).", "definitions": "Permittivities are relative and at fixed strain, stiffnesses are at fixed field, and piezoelectric constants are the proper ones. All are those of one domain, with no part from moving walls, hopping defects or a change of phase. Axes 1, 2 and 3 are x, y and z, which lie along or near each cell's a, b and c. In the polar phase a is the long axis, and c points along the polarisation as counted from the fluorite structure. The tetragonal phase has a cell like the fluorite's, and its fourfold axis is that of its largest shift, which is usually a. d33f is along the normal of the film, with the plane across it clamped. A mean is a third of the trace. Stiffnesses are the slopes of the stress in the strained state, and C13 is that of σ3. The effective polar frequency is that at which one vibration with all the Born charges' strength would give the ions' part of the permittivity. The shifts are means along axis 3, for a field or a strain along it, and linearity is tested only there. Coordinations are Hoppe's effective ones.", "known_errors": ["Mean errors of r²SCAN+rVV10 against measurements at room temperature, with marks that were set beforehand: monoclinic and polar fluorites' static permittivity, 17% on 4 values (mark 25%); bulk yttria-stabilised zirconia's static permittivity, 21% on 4 values (mark 20%) and 44% on 1 change with doping, which misses; doped tetragonal and cubic films' static permittivity, 41% on 6 values (mark 25%), which misses; yttria-stabilised zirconia's optical permittivity, 9% on 1 value (mark 10%).", "For HfO2 and its alloys alone, the sizes were off by these amounts: static permittivity −31 to +145% (8 values).", "For ZrO2 and its alloys alone, the sizes were off by these amounts: static permittivity −11 to +27% (6 values); optical permittivity +9% (1 value).", "Laboratories differ by up to about half on these permittivities. Stiffnesses, piezoelectric constants, strained films and uncompensated vacancies weren't checked against measurements.", "Against denser k-meshes, in one or two doped cells, the semilocal permittivities, stiffnesses and e33 moved by 0.2% at most, and the shears' e by under 2%, but the one k-point splits tetragonal HfO2's two equal principal values by up to 6%.", "In 16 polar cells VASP, along our DFT code's patterns of shifts, differed on average by 2.9% in the ions' part of ε33, 3.7% in e33 and 0.6% in C33.", "In 3 doped hafnias, the standard deviation between two or three quasi-random arrangements was 0 to 2% in the monoclinic phase's mean static permittivity, 1 to 5% in the polar one's, 18 to 39% in the tetragonal one's and 7 to 43% in e33.", "In 5 doped zirconias, the standard deviation between two or three quasi-random arrangements was 0 to 1% in the monoclinic phase's mean static permittivity, 1 to 10% in the polar one's, 2 to 7% in the tetragonal one's and 3 to 32% in e33."], "doubts": ["Some of these results are doubtful; see the notes after them."], "phases": {"polar orthorhombic (Pca2₁)": {"mean_static_permittivity": {"r²SCAN+rVV10": 21.7, "r²SCAN": 22.4, "PBEsol": 23.0, "LDA": 21.7}, "static_permittivity_normal_to_the_film": {"r²SCAN+rVV10": 23.0, "r²SCAN": 23.8, "PBEsol": 24.4, "LDA": 22.9}, "static_permittivity_11_22_33": {"r²SCAN+rVV10": [19.0, 23.1, 23.1], "r²SCAN": [19.5, 24.0, 23.6], "PBEsol": [20.1, 25.0, 23.8], "LDA": [19.1, 23.5, 22.5]}, "mean_optical_permittivity": {"r²SCAN+rVV10": 4.91, "r²SCAN": 4.89, "PBEsol": 5.34, "LDA": 5.34}, "e33_C_per_m2": {"r²SCAN+rVV10": -1.94, "r²SCAN": -1.72, "PBEsol": -1.85, "LDA": -2.11}, "e31_C_per_m2": {"r²SCAN+rVV10": -1.23, "r²SCAN": -1.4, "PBEsol": -1.18, "LDA": -0.99}, "e32_C_per_m2": {"r²SCAN+rVV10": -1.75, "r²SCAN": -1.72, "PBEsol": -1.68, "LDA": -1.66}, "e15_C_per_m2": {"r²SCAN+rVV10": -0.15, "r²SCAN": -0.19, "PBEsol": -0.16, "LDA": -0.11}, "e24_C_per_m2": {"r²SCAN+rVV10": 0.72, "r²SCAN": 0.73, "PBEsol": 0.77, "LDA": 0.78}, "d33f_pm_per_V": {"r²SCAN+rVV10": -3.1, "r²SCAN": -3.34, "PBEsol": -3.06, "LDA": -2.74}, "C11_C22_C33_GPa": {"r²SCAN+rVV10": [445, 420, 392], "r²SCAN": [428, 420, 402], "PBEsol": [427, 403, 379], "LDA": [460, 421, 384]}, "C23_C13_C12_GPa": {"r²SCAN+rVV10": [140, 139, 185], "r²SCAN": [141, 133, 175], "PBEsol": [138, 138, 181], "LDA": [146, 154, 200]}, "C44_C55_C66_GPa": {"r²SCAN+rVV10": [97, 105, 145], "r²SCAN": [95, 99, 139], "PBEsol": [89, 98, 137], "LDA": [95, 107, 147]}, "gap_eV": {"r²SCAN+rVV10": 4.6, "r²SCAN": 4.58, "PBEsol": 4.03, "LDA": 4.06, "HSE06": 5.73}, "lattice_constants_A": {"r²SCAN+rVV10": [5.201, 5.006, 5.031], "r²SCAN": [5.216, 5.017, 5.047], "PBEsol": [5.194, 5.001, 5.025], "LDA": [5.15, 4.963, 4.982]}, "what_explains_them_in_r²SCAN+rVV10": {"angles_deg": [88.5, 88.6, 88.6], "volume_per_cation_site_A3": 32.72, "density_g_per_cm3": 8.469, "by_element": {"Hf": {"coordination": 6.8, "bond_A": 2.119, "bader_charge_e": 2.73, "mean_born_charge_e": 5.25, "shift_against_O_pm_per_MV_per_cm": 0.71, "shift_against_O_pm_per_percent_of_strain": -1.29}, "Zr": {"coordination": 6.8, "bond_A": 2.131, "bader_charge_e": 2.69, "mean_born_charge_e": 5.34, "shift_against_O_pm_per_MV_per_cm": 0.75, "shift_against_O_pm_per_percent_of_strain": -1.33}, "O": {"coordination": 3.4, "bond_A": 2.123, "bader_charge_e": -1.35, "mean_born_charge_e": -2.65}}, "mean_stress_in_the_plane_GPa": -8.8, "anions'_mean_polar_shift_A": 0.301, "effective_polar_frequency_per_cm": 324, "ions'_part_of_the_permittivity_33": {"linear": 18.3, "between fields of ±1 MV/cm": 18.3}, "with_the_ions_clamped": {"e33_C_per_m2": 0.65, "C33_GPa": 460}, "ions'_part_of_e33_C_per_m2": {"linear": -2.59, "between strains of ±0.5%": -2.6}}}, "tetragonal (P4₂/nmc)": {"orientation": "It has its fourfold axis at about 55° to the film's normal.", "mean_static_permittivity": {"r²SCAN+rVV10": 23.1, "r²SCAN": 23.5, "PBEsol": 23.8, "LDA": 23.2}, "static_permittivity_normal_to_the_film": {"r²SCAN+rVV10": 19.4, "r²SCAN": 19.0, "PBEsol": 19.4, "LDA": 20.4}, "static_permittivity's_principal_values": {"r²SCAN+rVV10": [16.3, 22.5, 30.4], "r²SCAN": [16.3, 22.2, 31.9], "PBEsol": [17.1, 22.5, 31.7], "LDA": [17.1, 23.3, 29.1]}, "mean_optical_permittivity": {"r²SCAN+rVV10": 4.79, "r²SCAN": 4.76, "PBEsol": 5.19, "LDA": 5.22}, "gap_eV": {"r²SCAN+rVV10": 4.36, "r²SCAN": 4.38, "PBEsol": 3.78, "LDA": 3.78, "HSE06": 5.5}, "lattice_constants_A": {"r²SCAN+rVV10": [5.263, 5.112, 5.115], "r²SCAN": [5.292, 5.127, 5.13], "PBEsol": [5.26, 5.114, 5.117], "LDA": [5.188, 5.069, 5.071]}, "share_of_Hf_and_Zr_with_eight_bonds_of_those_that_vacancies_allow": {"r²SCAN+rVV10": 0.0, "r²SCAN": 0.0, "PBEsol": 0.0, "LDA": 0.0}, "what_explains_them_in_r²SCAN+rVV10": {"angles_deg": [86.4, 87.1, 86.8], "volume_per_cation_site_A3": 34.24, "density_g_per_cm3": 8.091, "by_element": {"Hf": {"coordination": 6.3, "bond_A": 2.122, "bader_charge_e": 2.73, "mean_born_charge_e": 5.13, "shift_against_O_pm_per_MV_per_cm": 0.86}, "Zr": {"coordination": 6.3, "bond_A": 2.134, "bader_charge_e": 2.69, "mean_born_charge_e": 5.24, "shift_against_O_pm_per_MV_per_cm": 0.9}, "O": {"coordination": 3.2, "bond_A": 2.131, "bader_charge_e": -1.35, "mean_born_charge_e": -2.59}}, "mean_stress_in_the_plane_GPa": 2.3, "anions'_mean_tetragonal_shift_along_a_b_c_A": [0.34, 0.0, 0.0], "effective_polar_frequency_per_cm": 298, "ions'_part_of_the_permittivity_33": {"linear": 21.4, "between fields of ±1 MV/cm": 21.5}}}, "monoclinic (P2₁/c)": {"orientation": "It has its long axis (when stress-free) at about 55° to the film's normal, its twofold axis at about 55° to the film's normal and the normal within its acute angle.", "mean_static_permittivity": {"r²SCAN+rVV10": 21.2, "r²SCAN": 21.3, "PBEsol": 21.7, "LDA": 21.0}, "static_permittivity_normal_to_the_film": {"r²SCAN+rVV10": 20.2, "r²SCAN": 20.4, "PBEsol": 20.9, "LDA": 20.4}, "static_permittivity's_principal_values": {"r²SCAN+rVV10": [15.6, 20.8, 27.1], "r²SCAN": [15.6, 21.1, 27.2], "PBEsol": [16.3, 21.3, 27.4], "LDA": [16.2, 20.5, 26.5]}, "mean_optical_permittivity": {"r²SCAN+rVV10": 4.72, "r²SCAN": 4.69, "PBEsol": 5.12, "LDA": 5.14}, "gap_eV": {"r²SCAN+rVV10": 4.75, "r²SCAN": 4.8, "PBEsol": 4.22, "LDA": 4.17, "HSE06": 5.9}, "lattice_constants_A": {"r²SCAN+rVV10": [5.041, 5.156, 5.351], "r²SCAN": [5.055, 5.169, 5.372], "PBEsol": [5.038, 5.152, 5.349], "LDA": [4.996, 5.113, 5.293]}, "what_explains_them_in_r²SCAN+rVV10": {"angles_deg": [83.5, 86.9, 88.8], "volume_per_cation_site_A3": 34.49, "density_g_per_cm3": 8.032, "by_element": {"Hf": {"coordination": 6.4, "bond_A": 2.113, "bader_charge_e": 2.73, "mean_born_charge_e": 5.21, "shift_against_O_pm_per_MV_per_cm": 0.45}, "Zr": {"coordination": 6.3, "bond_A": 2.123, "bader_charge_e": 2.69, "mean_born_charge_e": 5.28, "shift_against_O_pm_per_MV_per_cm": 0.46}, "O": {"coordination": 3.3, "bond_A": 2.121, "bader_charge_e": -1.35, "mean_born_charge_e": -2.62}}, "mean_stress_in_the_plane_GPa": -3.0, "effective_polar_frequency_per_cm": 320, "ions'_part_of_the_permittivity_33": {"linear": 11.6, "between fields of ±1 MV/cm": 11.6}}}}, "changes": {"from": "Hf0.5Zr0.5O2, as a (111) film at 0% biaxial strain", "the polar phase's static permittivity normal to the film": {"r²SCAN+rVV10": 0.0, "r²SCAN": 0.1, "PBEsol": 0.1, "LDA": 0.1, "methods_agree_on_the_sign": "too close to tell"}, "the polar phase's e33, in C/m²": {"r²SCAN+rVV10": -0.43, "r²SCAN": -0.35, "PBEsol": -0.41, "LDA": -0.5, "methods_agree_on_the_sign": "yes"}, "the polar phase's d33 with its plane clamped, in pm/V": {"r²SCAN+rVV10": -0.92, "r²SCAN": -0.96, "PBEsol": -1.0, "LDA": -0.97, "methods_agree_on_the_sign": "yes"}, "the tetragonal phase's static permittivity normal to the film, with its fourfold axis at about 55° to the film's normal": {"r²SCAN+rVV10": -47.0, "r²SCAN": -66.7, "PBEsol": -49.1, "LDA": -27.9, "methods_agree_on_the_sign": "yes"}, "the monoclinic phase's static permittivity normal to the film, with its long axis (when stress-free) at about 55° to the film's normal, its twofold axis at about 55° to the film's normal and the normal within its acute angle": {"r²SCAN+rVV10": -1.4, "r²SCAN": -1.6, "PBEsol": -1.2, "LDA": -0.6, "methods_agree_on_the_sign": "yes", "note": "In at least one method the other case's monoclinic cell is far from its pure phase."}}, "r²SCAN+rVV10_structure_of_the_polar_phase": {"cell_A": [[10.401, 0.132, 0.137], [0.11, 10.01, 0.137], [0.11, 0.132, 10.061]], "fractional_positions": {"Hf": "0.9846 0.9922 0.9994; 0.9845 0.9916 0.4996; 0.0170 0.7591 0.2518; 0.9845 0.4921 0.4990; 0.0161 0.2586 0.7507; 0.7333 0.7590 0.5000; 0.7335 0.2599 0.5005; 0.5164 0.7581 0.7507; 0.5161 0.7582 0.2509; 0.4842 0.4922 0.9993; 0.4844 0.4925 0.4995; 0.5163 0.2592 0.7511; 0.2657 0.9886 0.2491; 0.2337 0.7603 0.0007; 0.2336 0.7597 0.4998; 0.2333 0.2591 0.9993", "Zr": "0.0162 0.7584 0.7511; 0.9860 0.4927 0.9999; 0.0166 0.2574 0.2513; 0.7653 0.9903 0.7490; 0.7656 0.9891 0.2501; 0.7335 0.7593 0.0005; 0.7649 0.4896 0.7489; 0.7653 0.4901 0.2500; 0.7343 0.2598 0.0005; 0.4846 0.9927 0.9995; 0.4852 0.9920 0.4998; 0.5157 0.2585 0.2516; 0.2652 0.9896 0.7496; 0.2655 0.4902 0.7493; 0.2653 0.4905 0.2491; 0.2334 0.2591 0.5005", "O": "0.8695 0.8550 0.8758; 0.8818 0.8523 0.6235; 0.8701 0.8523 0.3761; 0.8834 0.8524 0.1249; 0.9349 0.5862 0.8140; 0.8155 0.5871 0.5647; 0.9360 0.5865 0.3142; 0.8148 0.5867 0.0655; 0.8699 0.3534 0.8744; 0.8820 0.3515 0.6236; 0.8691 0.3537 0.3762; 0.8823 0.3526 0.1244; 0.9352 0.0869 0.8151; 0.8149 0.0870 0.5645; 0.9357 0.0848 0.3150; 0.8148 0.0862 0.0659; 0.6173 0.8941 0.8731; 0.6323 0.8935 0.6245; 0.6181 0.8931 0.3739; 0.6315 0.8946 0.1252; 0.6858 0.6621 0.8166; 0.5649 0.6600 0.5670; 0.6862 0.6626 0.3177; 0.5636 0.6604 0.0676; 0.6171 0.3948 0.8739; 0.6316 0.3947 0.6244; 0.6182 0.3948 0.3750; 0.6315 0.3961 0.1245; 0.6853 0.1625 0.8162; 0.5642 0.1616 0.5669; 0.6867 0.1619 0.3185; 0.5644 0.1613 0.0662; 0.3694 0.8523 0.8752; 0.3818 0.8506 0.6241; 0.3691 0.8527 0.3747; 0.3811 0.8515 0.1247; 0.4356 0.5862 0.8147; 0.3153 0.5874 0.5652; 0.4359 0.5864 0.3150; 0.3151 0.5877 0.0649; 0.3696 0.3530 0.8754; 0.3828 0.3526 0.6243; 0.3693 0.3547 0.3756; 0.3820 0.3525 0.1232; 0.4347 0.0867 0.8132; 0.3144 0.0860 0.5651; 0.4347 0.0848 0.3127; 0.3137 0.0870 0.0662; 0.1183 0.8949 0.8750; 0.1320 0.8949 0.6239; 0.1185 0.8953 0.3740; 0.1322 0.8961 0.1251; 0.1862 0.6617 0.8196; 0.0654 0.6603 0.5653; 0.1867 0.6633 0.3173; 0.0650 0.6620 0.0682; 0.1181 0.3935 0.8734; 0.1307 0.3954 0.6244; 0.1177 0.3951 0.3738; 0.1334 0.3940 0.1239; 0.1863 0.1627 0.8164; 0.0635 0.1600 0.5671; 0.1867 0.1608 0.3165; 0.0641 0.1611 0.0643"}}, "notes_on_the_results": {"doubts": ["In every method the tetragonal cell has distorted with the cell's own period, and only 0% of the Hf and Zr that could have eight bonds keep them. That can halve its permittivity.", "In every method the monoclinic cell lies 35 to 40% of the way from the pure phase to the tetragonal phase, so its permittivity can be far from an undistorted one's."]}, "run_times": ["one phase's search with PET-MAD, and its r²SCAN+rVV10 relaxations in our DFT code, 3 runs (96 atoms): 60 to 85 s each on 4 vCPUs (AMD EPYC).", "one phase's r²SCAN+rVV10 relaxations in our DFT code as a clamped film, with starts and steps from PET-MAD, 3 runs (96 atoms): 75 to 251 s each on 4 vCPUs (AMD EPYC).", "r²SCAN+rVV10 relaxations and responses to fields and strains, for 3 phases, in our DFT code (96 atoms): 4,312 s on 8 vCPUs (AMD EPYC).", "the phases relaxed again in r²SCAN, in our DFT code, with steps from PET-MAD (96 atoms): 233 s on 4 vCPUs (AMD EPYC).", "r²SCAN relaxations and responses to fields and strains, for 3 phases, in our DFT code (96 atoms): 2,060 s on 8 vCPUs (AMD EPYC).", "the phases relaxed again in PBEsol, in our DFT code, with steps from PET-MAD (96 atoms): 154 s on 4 vCPUs (AMD EPYC).", "PBEsol relaxations and responses to fields and strains, for 3 phases, in our DFT code (96 atoms): 1,555 s on 8 vCPUs (AMD EPYC).", "the phases relaxed again in LDA, in our DFT code, with steps from PET-MAD (96 atoms): 179 s on 4 vCPUs (AMD EPYC).", "LDA relaxations and responses to fields and strains, for 3 phases, in our DFT code (96 atoms): 1,726 s on 8 vCPUs (AMD EPYC).", "HSE06 single points in our DFT code, with a search for lower electronic states (96 atoms): 29 s on one H200."]}